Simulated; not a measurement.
{"formula": "MnGe2F6", "space_group": "P2_1/c", "property": "electric field gradients and quadrupole couplings", "method": {"name": "r²SCAN+U (U = 1.7 eV on Mn)", "program": "dft", "known_error": "In our tests on 74 crystals, none a known magnet or with a U, 83 quadrupole couplings lay typically 10% from the measured ones, but small ones can be far off, and in four salts with nearly degenerate d orbitals Fe's Mössbauer splittings were mostly 1.6 to 3 times too large."}, "notes": ["The gradients are for atoms at rest. Vzz is the tensor's principal value of largest size. A coupling is the size of eQVzz/h, for the isotope's tabulated quadrupole moment Q (Stone, IAEA, INDC(NDS)-0833, 2021). A site's number counts its element's sites in the structure's order.", "The gradients are those of the magnetic state, whose order, uneven filling of the orbitals or slight distortion can give a site a gradient or an asymmetry that the structure's symmetry forbids. Where it makes a site's atoms differ, the largest is given. An NQR line leaves out the hyperfine field of that order, which would split it.", "The remaining notes are on the crystal's structure and ground state.", "In our tests on five chlorides and bromides, the gap in r²SCAN with a U was up to 1.5 eV too narrow. We have tested no fluoride, whose gap may be several eV too narrow.", "r²SCAN+U can choose the wrong magnetic order, or give one to a crystal that really has none."], "caution": "The crystal's structure or ground state is in some doubt; see the notes after the results.", "values": {"sites": {"Mn": {"Vzz_1e21_V_per_m2": -1.8, "asymmetry": 0.2, "Vzz_axis": "at 49° to its shortest bond (to F)", "isotope": "55Mn", "quadrupole_coupling_size_MHz": 14.4, "highest_NQR_line_MHz": 4.28}, "Ge": {"Vzz_1e21_V_per_m2": -17.3, "asymmetry": 0.09, "isotope": "73Ge", "quadrupole_coupling_size_MHz": 82.0, "highest_NQR_line_MHz": 13.6}, "F1": {"Vzz_1e21_V_per_m2": 10.0, "asymmetry": 0.32}, "F2": {"Vzz_1e21_V_per_m2": 10.5, "asymmetry": 0.22}, "F3": {"Vzz_1e21_V_per_m2": 11.4, "asymmetry": 0.18}}}, "structure": {"cell": {"a": 5.07, "b": 5.927, "c": 10.871, "beta": 114.17}, "sites": [["Mn", "2a", 0, 0, 0], ["Ge", "4e", 0.3469, 0.1218, 0.3456], ["F", "4e", 0.2415, 0.2132, 0.1667], ["F", "4e", 0.2378, 0.096, 0.887], ["F", "4e", 0.2825, 0.7626, 0.6087]], "relaxed_in": "r²SCAN+U (U = 1.7 eV on Mn)", "starting_structure": "a guess, made by putting other elements into another crystal's structure, and relaxing or resizing it with learned potentials"}, "ground_state": {"method": "r²SCAN+U", "program": "dft", "energy_above_hull_meV_per_atom": 44, "magnetic_order": "antiferromagnetic"}, "notes_on_the_results": {"notes": ["By Löwdin's projections, Mn's d orbitals hold 5.17 electrons, and dxy + dx²−y² − (dxz + dyz)/2 − dz² is −0.01, with z along the axis of Vzz. These counts move charge from anions to cations, so they compare only between sites with like neighbours, and to about 0.03 electron. A positive imbalance makes Vzz more positive, but uneven p orbitals, which aren't counted, often outweigh it.", "The remaining notes are on the crystal's structure and ground state.", "The crystal's relaxation moved far from the starting structure."]}, "run_times": {"this_property": ["r²SCAN+U single point with electric field gradients (18 atoms, 140 k-points, spin-polarised): 53 s on 16 vCPUs (AMD EPYC).", "r²SCAN+U single point (18 atoms, 140 k-points, spin-polarised): 55 s on 16 vCPUs (AMD EPYC).", "Together these used 29 vCPU-minutes."]}}